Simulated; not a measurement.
{"formula": "Cs2RbTlO3", "space_group": "C2/m", "property": "electric field gradients and quadrupole couplings", "method": {"name": "r²SCAN+rVV10", "program": "dft", "known_error": "In our tests on 74 crystals, 83 quadrupole couplings of various elements lay typically 10% from the measured ones, and within 25% four times in five, though small ones can be far off."}, "notes": ["The gradients are for atoms at rest. Vzz is the tensor's principal value of largest size. A coupling is the size of eQVzz/h, for the isotope's tabulated quadrupole moment Q (Stone, IAEA, INDC(NDS)-0833, 2021). A site's number counts its element's sites in the structure's order.", "Spin–orbit coupling is left out, which can move the gradients at and beside Tl. In our tests it moved some heavy elements' by next to nothing, and Bi's in Bi₂Se₃ by over half.", "We haven't compared a gradient at Tl with measurement, so the known error doesn't cover it.", "The remaining notes are on the crystal's structure and ground state.", "The gap in r²SCAN+rVV10 is typically 20 to 30% too narrow, by our tests."], "caution": "Some of these results are doubtful; see the notes after them.", "values": {"sites": {"Cs1": {"Vzz_1e21_V_per_m2": 4.89, "asymmetry": 0.06, "isotope": "133Cs", "quadrupole_coupling_size_MHz": 0.406, "highest_NQR_line_MHz": 0.087}, "Cs2": {"Vzz_1e21_V_per_m2": -16.4, "asymmetry": 0.01, "isotope": "133Cs", "quadrupole_coupling_size_MHz": 1.36, "highest_NQR_line_MHz": 0.291}, "Rb": {"Vzz_1e21_V_per_m2": -5.75, "asymmetry": 0.31, "Vzz_axis": "at 35° to its shortest bond (to O)", "isotope": "87Rb", "quadrupole_coupling_size_MHz": 18.6, "highest_NQR_line_MHz": 9.44}, "Tl": {"Vzz_1e21_V_per_m2": 32.2, "asymmetry": 0.33}, "O1": {"Vzz_1e21_V_per_m2": -7.0, "asymmetry": 0.97, "isotope": "17O", "quadrupole_coupling_size_MHz": 4.33, "highest_NQR_line_MHz": 1.15}, "O2": {"Vzz_1e21_V_per_m2": 11.9, "asymmetry": 0.1, "isotope": "17O", "quadrupole_coupling_size_MHz": 7.35, "highest_NQR_line_MHz": 2.2}}}, "structure": {"cell": {"a": 8.043, "b": 12.088, "c": 7.105, "beta": 101.2}, "sites": [["Cs", "4g", 0, 0.1898, 0], ["Cs", "4i", 0.3695, 0, 0.167], ["Rb", "4h", 0, 0.2477, 0.5], ["Tl", "4i", 0.1874, 0, 0.6421], ["O", "4i", 0.0827, 0, 0.327], ["O", "8j", 0.1911, 0.3521, 0.2436]], "relaxed_in": "r²SCAN+rVV10", "starting_structure": "a calculated one, made by putting other elements into a structure from the Materials Project or the Crystallography Open Database and relaxing it with the learned potential PET-OMat"}, "ground_state": {"method": "r²SCAN+rVV10", "program": "dft", "energy_above_hull_meV_per_atom": 14, "magnetic_order": "none"}, "notes_on_the_results": {"notes": ["Where the asymmetry is near 1, Vzz's sign and axis say little."]}, "run_times": {"this_property": ["r²SCAN+rVV10 single point with electric field gradients (14 atoms, 120 k-points): 14 s on 16 vCPUs (Intel Xeon)."]}}